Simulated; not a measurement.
{"property": "migration barrier of a dopant or an impurity", "host": "ZnO", "host_structure": "wurtzite", "guest": "P", "defect": "interstitial P", "charge": 3, "unpaired_electrons": 0, "choice_of_charge": "A rough first look in r²SCAN tried the charges +5, +3, +1 and −1. This one was taken as the lowest of those over part of the gap. It needn't be the stable one at a given Fermi level.", "definition": "The highest point of the lowest path that was found on which the guest can travel without end in at least one direction, counted from the defect's lowest form (a form is a relaxed local minimum), at a fixed charge and spin. As for diffusion in equilibrium, the path needn't pass through that form, though a guest that starts there has to get out of it first. The guest may take a host atom's site while that atom stays beside it (within 3.3 Å for the lowest form, unless the path has a lower one, and about 4.7 Å on the way, or 0.3 Å more in the larger cell). It leaves out the energy to form the defect, and any trapping at others.", "method": "Plane-wave PAW DFT in our DFT code, on the host's r²SCAN lattice, with the supercell fixed and all atoms free. Forms were relaxed from many starts and joined by climbing-image elastic bands, in r²SCAN at 420 eV, in 96 sites with one mean-value k-point. The search then went on from its low forms and hops in 300 sites with one mean-value k-point. In all it took 173 relaxations and 159 bands in r²SCAN. r²SCAN's barrier is from single points on the deciding structures, at 520 eV with 2×2×2 k-points. HSE06's adds to each of those the change from r²SCAN to HSE06 in the 96-site cell, where both relaxed the forms and the bands. HSE06 had no search of its own. The barrier has no spin polarisation. Single points at 420 eV, with the searches' k-points, then tested the lowest form and the highest saddle against r²SCAN's triplet and, if that lay under 2.5 eV above, against a start with opposite spins. Warnings about magnetism can come from those. A charged cell has a uniform background, and no correction, which would nearly cancel in a barrier. There is no zero-point, thermal, spin–orbit or added dispersion term.", "known_errors": "Against measured barriers of interstitials, r²SCAN missed 13 in covalent semiconductors, mostly silicon, by 0.11 eV on average (at worst 0.75 too low); 5 of H, Li and He in TiO₂, SnO₂ and In₂O₃ by 0.42 eV on average (at worst 1.15 too low); and 10 loosely measured ones, most in nitrides, by 0.43 eV on average (at worst 1.15 too low). HSE06 did about as well. None was of a halogen or in HfO₂, ZrO₂ or Al₂O₃, and a measured barrier can include trapping or be along a harder direction. The search can miss a lower form or path. A second one, with other random starts and twice the effort, moved 3 of 97 barriers by over 0.1 eV. VASP, on the same structures, came within 0.02 eV of 18 r²SCAN barriers of closed-shell defects in hosts with a gap, on average, and 0.11 at worst.", "doubts": ["Some of these results are doubtful; see the notes after them."], "migration_barrier_eV": {"r2SCAN": 1.37, "HSE06": 1.35}, "r2SCAN_barrier_is_for_travel": "within the (0 0 1) plane", "directions": {"about": "These are r²SCAN's as relaxed, and those by extent count from form A. Directions and planes are in the conventional cell, and stand for their equivalents, which together may span more dimensions than one path does. All but the lowest had a lighter search, and so are upper bounds.", "r2SCAN_barriers_by_extent_of_travel_eV": {"within the (0 0 1) plane": 1.43, "in all three dimensions": 1.66}, "if_it_never_rests_on_a_host_site": {"r2SCAN_barrier_eV": 1.32, "from_a_form_whose_r2SCAN_energy_is_eV": 0.27, "which_is": "P between the sites, with a displaced Zn atom 2.2 Å from it. Nearest to the guest are 3 O at 1.57 to 1.61 Å."}}, "path": {"about": "Structures and energies here are r²SCAN's as relaxed, before the final single points, and energies count from form A. A letter stands for all of a form's copies by symmetry, and a hop may be taken either way. Up to five of the lowest forms are listed, with those on the path. Other atoms than those named may lie well off their sites.", "forms": {"A": {"r2SCAN_energy_eV": 0.0, "is": "P on a site of Zn, with a displaced Zn atom 2.7 Å from it. Nearest to the guest are 4 O at 1.56 Å."}, "B": {"r2SCAN_energy_eV": 0.27, "is": "P between the sites, with a displaced Zn atom 2.2 Å from it. Nearest to the guest are 3 O at 1.57 to 1.61 Å."}, "C": {"r2SCAN_energy_eV": 0.29, "is": "P 0.3 Å from a site of Zn, with a displaced Zn atom 2.2 Å from it. Nearest to the guest are 3 O at 1.58 to 1.60 Å."}, "D": {"r2SCAN_energy_eV": 0.3, "is": "P between the sites. Nearest to the guest are 3 O at 1.59 to 1.62 Å."}, "E": {"r2SCAN_energy_eV": 0.35, "is": "P 0.5 Å from a site of Zn, with a displaced Zn atom 2.2 Å from it. Nearest to the guest are 3 O at 1.56 to 1.59 Å."}, "F": {"r2SCAN_energy_eV": 0.5, "is": "P between the sites. Nearest to the guest are 3 O at 1.61 to 1.65 Å."}, "G": {"r2SCAN_energy_eV": 0.53, "is": "P 0.4 Å from a site of Zn, with a displaced Zn atom 2.2 Å from it. Nearest to the guest are 3 O at 1.58 to 1.60 Å."}, "H": {"r2SCAN_energy_eV": 0.6, "is": "P 0.4 Å from a site of Zn, with a displaced Zn atom 2.2 Å from it. Nearest to the guest are 3 O at 1.58 to 1.60 Å."}}, "hops": [{"hop": 1, "between": ["F", "D"], "largest_moves": "O by 0.8 Å, O by 0.7 Å and P by 0.7 Å", "r2SCAN_energies_along_it_eV": [0.5, 0.62, 1.14, 0.42, 0.38, 0.3]}, {"hop": 2, "between": ["H", "F"], "largest_moves": "P by 2.0 Å and Zn by 1.4 Å", "r2SCAN_energies_along_it_eV": [0.6, 0.94, 1.43, 1.35, 0.7, 0.56, 0.5], "is_the_highest": true}, {"hop": 3, "between": ["G", "H"], "largest_moves": "Zn by 1.0 Å", "r2SCAN_energies_along_it_eV": [0.53, 0.55, 0.63, 0.64, 0.61]}], "a_sequence_of_hops_that_repeats": [1, 2, 3, 3, 2, 1], "at_the_highest_saddle": "Nearest to the guest are 2 O at 1.53 Å.", "r2SCAN_top_of_the_lowest_path_found_that_passes_through_A_as_relaxed_eV": 1.63}, "r2SCAN_as_relaxed_by_sites_in_the_supercell_eV": {"96": 1.31, "300": 1.43, "96, for the larger cell's form and saddle": 1.27}, "structures": {"about": "The cells are the host's r²SCAN ones. The atoms are those within 4.5 Å of the guest, in Å from it, as r²SCAN relaxed them. The saddle needn't lie beside the lowest form.", "space_group": "P6_3mc (186)", "conventional_cell_ang": [[3.235, 0.0, 0.0], [-1.618, 2.802, 0.0], [0.0, 0.0, 5.211]], "supercell_ang": [[0.0, 0.0, -15.634], [8.088, -14.008, 0.0], [-8.088, -14.008, 0.0]], "lowest_form": ["P 0.00 0.00 0.00", "O 0.00 1.45 -0.58", "O -0.01 0.01 1.56", "O 1.24 -0.79 -0.53", "O -1.26 -0.77 -0.52", "Zn -0.17 -1.82 -2.02", "Zn -0.01 1.97 2.50", "Zn 1.73 -1.05 2.51", "Zn -1.75 -1.05 2.51", "Zn 1.73 2.78 -0.15", "Zn -1.75 2.78 -0.15", "Zn 3.30 -0.02 -0.17", "O -0.03 -0.24 -3.30", "Zn -3.32 -0.02 -0.17", "Zn -0.01 1.70 -2.90", "Zn 1.65 -3.04 -0.07", "Zn -1.68 -3.14 -0.01", "O 1.62 2.73 1.79", "O -1.63 2.73 1.78", "O 3.21 -0.07 1.77", "O -3.23 -0.07 1.77", "O -0.02 -3.58 -0.98", "O 1.59 -2.86 1.83", "O 3.22 1.78 -0.86", "O -1.61 -2.87 1.86", "O -3.23 1.78 -0.86", "Zn 1.77 -0.98 -3.66", "Zn -1.82 -0.93 -3.78", "Zn 3.26 1.81 2.43", "Zn -3.28 1.81 2.43"], "highest_saddle": ["P 0.00 0.00 0.00", "O 0.10 0.55 1.42", "O 1.31 -0.29 -0.73", "Zn -1.47 1.01 -1.65", "O -0.36 2.47 -1.25", "Zn 1.32 -2.56 -0.44", "Zn 1.70 -0.57 2.31", "O -2.45 -0.58 -1.51", "O 1.33 -2.29 1.49", "Zn -2.00 -2.28 -0.62", "Zn -2.20 -0.58 2.21", "Zn 3.15 0.65 -0.41", "O -1.91 -2.27 1.38", "Zn -0.26 2.59 2.16", "O -0.34 -3.19 -1.17", "O 3.06 0.54 1.53", "Zn 1.32 3.33 -0.55", "Zn 1.20 -0.38 -3.44", "O -0.49 0.56 -3.60", "O 1.35 3.32 1.42", "O -3.55 0.51 1.42", "Zn -0.32 -3.23 2.11", "Zn -3.84 0.45 -0.51", "O 2.93 2.40 -1.17", "Zn -1.97 3.46 -0.49", "O -1.91 3.30 1.45", "Zn -2.23 -0.62 -3.52", "Zn -0.28 2.59 -3.34", "O -3.42 2.28 -1.22", "Zn 2.97 2.43 2.13", "O 1.34 -0.43 4.17"]}, "notes_on_the_results": {"doubts": ["In r²SCAN a form with the displaced host atom further from the guest, or the host further rearranged, lies up to 0.3 eV below the lowest compact form. It isn't the zero here, so the barrier may be too low by that much, or the defect may break up before it travels.", "At the lowest form or the saddle a carrier is only weakly bound, and spreads over much of the supercell."]}, "warnings_in_any_run_including_those_set_aside": {"cutoff_below_recommended": "The cutoff of 420 eV is below the recommended 500 eV.", "lost_moment": "An atom or the cell lost its initial magnetic moment.", "barrier_in_doubt": "The path is highest at an end point, so it has no barrier, to the accuracy of force_tolerance.", "neb_end_point": "The first end point is at least 0.039 eV higher than another geometry on the same side of the energy maximum, so the barrier from this end point is underestimated.", "gap_may_close": "The band gap may be spurious or overestimated because this calculation uses exact exchange with too few k-points."}, "run_times": ["a first look at one charge, with several r²SCAN relaxations side by side, in our DFT code (97 atoms): 508 s on 16 vCPUs (AMD EPYC).", "a stretch of the search, which is many r²SCAN relaxations and elastic bands, in our DFT code, 11 runs (97 to 301 atoms): 2,046 to 8,023 s each on 16 vCPUs (AMD EPYC).", "r²SCAN single point, in our DFT code, 2 runs (97 atoms): 28 to 37 s each on 16 vCPUs (AMD EPYC).", "r²SCAN single point, at the higher cutoff and on the finer mesh, in our DFT code, 4 runs (301 atoms): 410 to 559 s each on 16 vCPUs (AMD EPYC).", "relaxations in r²SCAN and then in HSE06, in our DFT code (97 atoms): 102 s on 16 vCPUs (AMD EPYC).", "elastic bands in r²SCAN and then in HSE06, with their ends' relaxations, in our DFT code, 3 runs (97 atoms): 657 to 877 s each on 16 vCPUs (AMD EPYC).", "HSE06 single point, in our DFT code (97 atoms): 111 s on 16 vCPUs (AMD EPYC).", "r²SCAN single points that test a closed shell against spin-polarised states, in our DFT code (301 atoms): 936 s on 16 vCPUs (AMD EPYC).", "r²SCAN and HSE06 single points that test a closed shell against spin-polarised states, in our DFT code, 2 runs (97 atoms): 497 to 599 s each on 16 vCPUs (AMD EPYC)."]}